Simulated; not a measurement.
{"formula": "BaB4S7", "space_group": "Pmn2_1", "property": "spin–orbit splittings at the band edges", "method": {"name": "r²SCAN with spin–orbit coupling", "program": "dft", "known_error": "In our tests on 11 semiconductors with no atom heavier than tellurium, r²SCAN's split-off energies were typically 5% under the measured ones (in Carrier and Wei, arXiv:cond-mat/0403409), while its gaps are usually too narrow, and its spin splittings have had only one test against measurement (Sakano et al., arXiv:1205.3005)."}, "notes": ["The bands, and so the gap, were made self-consistent with spin–orbit coupling, with no atom moved.", "The remaining notes are on the crystal's structure and ground state.", "The gap in r²SCAN is typically 20 to 30% too narrow, by our tests."], "structure": {"cell": {"a": 13.388, "b": 5.581, "c": 5.38}, "sites": [["Ba", "2a", 0, 0.1987, 0], ["B", "4b", 0.1243, 0.6715, 0.4076], ["B", "4b", 0.248, 0.1761, 0.4302], ["S", "2a", 0, 0.8093, 0.5247], ["S", "4b", 0.1284, 0.7126, 0.0527], ["S", "4b", 0.1283, 0.3415, 0.5037], ["S", "4b", 0.2371, 0.8459, 0.5536]], "relaxed_in": "r²SCAN", "starting_structure": "a calculated one from the Alexandria database"}, "values": {"r²SCAN_gap_without_the_coupling_eV": 3.16, "r²SCAN_gap_with_the_coupling_eV": 3.14, "valence_top_at": "Γ", "conduction_bottom_at": "Γ", "valence_spin_splitting_meV": 0, "valence_spin_splitting_coefficient_α_eV_Å": "under 0.05", "conduction_spin_splitting_meV": 0, "conduction_spin_splitting_coefficient_α_eV_Å": "under 0.05"}, "ground_state": {"method": "r²SCAN", "program": "dft", "energy_above_hull_meV_per_atom": 15, "magnetic_order": "none"}, "notes_on_the_results": {"notes": ["Without the coupling, neither edge is a threefold level that lies clear of the other bands, so no split-off energy is given.", "Spins at the valence edge: the band's two branches lie within 1 meV of each other. Near Γ they have no splitting that is linear in k, or one with a coefficient under 0.05 eV Å. The fit gives about 0.041, which is too small to be resolved here.", "Spins at the conduction edge: the band's two branches lie within 1 meV of each other. Near Γ they have no splitting that is linear in k, or one with a coefficient under 0.05 eV Å. The fit gives about 0.006, which is too small to be resolved here."]}, "run_times": {"this_property": ["r²SCAN+SOC single point with band energies (24 atoms, 24 k-points, with a search for the band edges over many further k-points): 2.3 min on 16 vCPUs (AMD EPYC)."]}}